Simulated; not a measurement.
{"formula": "Y8Ge3SeS4", "space_group": "R-3m", "property": "plasma frequency and Fermi velocity", "method": {"name": "r²SCAN", "program": "The DFT code and BoltzTraP2 26.3.1", "known_error": "In our tests on 28 metals, its plasma frequencies missed the measured ones by 13% in the median and were mostly too high, most of all in the magnets Fe and FeSn, at 1.7 and 2.6 times the measured."}, "notes": ["BoltzTraP2 interpolated the bands from 417 irreducible k-points. The sums over the Fermi surface are at 300 K, without spin–orbit coupling. The plasma frequency is Drude's, unscreened. All electrons are taken to have one mean free path λ, which isn't calculated. Correlations that make electrons heavier are left out."], "values": {"plasma_frequency_eV": 3.63, "rms_fermi_velocity_1e5_m_per_s": 7.34, "resistivity_times_mean_free_path_1e-16_ohm_m2": 27.4, "lowest_plasma_frequency_eV": 3.63, "highest_plasma_frequency_eV": 3.65, "resistivity_times_mean_free_path_along_best_axis_1e-16_ohm_m2": 27.3, "resistivity_times_mean_free_path_along_worst_axis_1e-16_ohm_m2": 27.6}, "structure": {"cell": {"a": 8.102, "c": 19.711}, "sites": [["Y", "6c", 0, 0, 0.249], ["Y", "18h", 0.1629, 0.8371, 0.0838], ["Ge", "9d", 0.5, 0, 0.5], ["Se", "3b", 0, 0, 0.5], ["S", "3a", 0, 0, 0], ["S", "9e", 0.5, 0, 0]], "relaxed_in": "r²SCAN", "starting_structure": "a calculated one from the Alexandria database"}, "ground_state": {"method": "r²SCAN", "program": "dft", "energy_above_hull_meV_per_atom": 20, "magnetic_order": "none"}, "notes_on_the_results": {"notes": ["The plasma frequency is 3.63 eV in the ab plane and 3.65 along c, with a root mean square of 3.63. On their own k-mesh, these sums have 0.22 states per eV and atom at the Fermi level.", "The resistivity times λ is 27.3 × 10⁻¹⁶ Ω m² in the ab plane and 27.6 along c, with a harmonic mean of 27.4."]}, "run_times": {"this_property": ["r²SCAN single point with band energies, 7 runs (16 atoms, 5×5×5 k-mesh): from 9 s (bands at 32 k-points) to 32 s (bands at 320 k-points) on 16 vCPUs (AMD EPYC), summing to 2.6 min.", "BoltzTraP2, band interpolation and Boltzmann transport, 4 runs (16 atoms): from 4 s (3 bands, 32 irreducible k-points) to 5 s (4 bands, 189 irreducible k-points) on 4 vCPUs (AMD EPYC), summing to 17 s.", "Together these used 43 vCPU-minutes."]}}